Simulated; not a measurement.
{"formula": "CoSb2O6", "space_group": "P4_2/mnm", "property": "infrared spectrum", "method": {"name": "r²SCAN+U (U = 2.3 eV on Co), from the harmonic vibrations at Γ and the Born charges, with those charges from Berry phases, and with the electronic permittivity in HSE06", "program": "dft", "known_error": "In our tests of r²SCAN on 200 measured infrared and Raman lines of 41 crystals, half of the frequencies were within 1.6% and nine in ten within 7%, soft ones worst, but no intensity was compared with a measurement; none of those tests was on a magnet."}, "notes": ["In our tests HSE06's electronic permittivity was 5% below the measured one in MnO, and 7 to 25% below PBEsol+U's in four oxides.", "By symmetry, the optical modes are 4A1g + 2B1g + 4B2g + 6Eg, seen in Raman spectra alone; 4A2u + 8Eu, seen in infrared spectra alone; and A1u + 2A2g + 5B1u + B2u, seen in neither.", "The magnetic order has less symmetry than the atoms, and the modes are averaged over its domains, so any splitting that it causes is left out.", "The lines are at their harmonic, transverse frequencies. Stability away from Γ wasn't calculated. Intensities are areas, averaged over directions and for a mole of the formula as it's written. A relative one has the largest as 100, and is null where symmetry forbids the line. Brackets give the direction of the field that is absorbed. Only the main shares of the kinetic energy are given. A line with no motion named may still stretch bonds.", "The values leave out spin–orbit coupling.", "The remaining notes are on the crystal's structure and ground state.", "In our tests on oxides, the gap in r²SCAN with a U missed measured ones by 0.5 eV on average, and was about as often too wide as too narrow.", "r²SCAN+U can choose the wrong magnetic order, or give one to a crystal that really has none."], "caution": "Some of these results are doubtful; see the notes after them.", "structure": {"cell": {"a": 4.671, "c": 9.327}, "sites": [["Co", "2a", 0, 0, 0], ["Sb", "4e", 0, 0, 0.3322], ["O", "4f", 0.3105, 0.3105, 0], ["O", "8j", 0.3011, 0.3011, 0.3266]], "relaxed_in": "r²SCAN+U (U = 2.3 eV on Co)", "starting_structure": "a measured one from the Crystallography Open Database"}, "values": {"infrared_active_lines": 12, "strongest_line_cm-1": 654, "its_intensity_km_per_mol": 1927, "total_intensity_km_per_mol": 6373, "highest_polar_longitudinal_frequency_cm-1": 789, "lines": [{"frequency_cm-1": 108, "symmetry": "Eg", "relative_intensity": null, "raman_active": true, "kinetic_energy": "Sb 87%"}, {"frequency_cm-1": 116, "symmetry": "B1g", "relative_intensity": null, "raman_active": true, "kinetic_energy": "O 100%"}, {"frequency_cm-1": 145, "symmetry": "Eu (⊥ c)", "relative_intensity": 0, "raman_active": false, "kinetic_energy": "Co 68%, Sb 25%"}, {"frequency_cm-1": 179, "symmetry": "B1u", "relative_intensity": null, "raman_active": false, "kinetic_energy": "Sb 67%, Co 24%"}, {"frequency_cm-1": 187, "symmetry": "A1u", "relative_intensity": null, "raman_active": false, "kinetic_energy": "O 100%"}, {"frequency_cm-1": 213, "symmetry": "Eu (⊥ c)", "relative_intensity": 5, "raman_active": false, "kinetic_energy": "Co 79%"}, {"frequency_cm-1": 230, "symmetry": "Eg", "relative_intensity": null, "raman_active": true, "kinetic_energy": "Sb 52%, O 48%"}, {"frequency_cm-1": 248, "symmetry": "A2g", "relative_intensity": null, "raman_active": false, "kinetic_energy": "O 100%"}, {"frequency_cm-1": 250, "symmetry": "B2g", "relative_intensity": null, "raman_active": true, "kinetic_energy": "Sb 80%, O 20%"}, {"frequency_cm-1": 261, "symmetry": "Eu (⊥ c)", "relative_intensity": 46, "raman_active": false, "kinetic_energy": "O 66%, Sb 23%"}, {"frequency_cm-1": 270, "symmetry": "B1u", "relative_intensity": null, "raman_active": false, "kinetic_energy": "Co 66%, Sb 22%"}, {"frequency_cm-1": 275, "symmetry": "Eu (⊥ c)", "relative_intensity": 6, "raman_active": false, "kinetic_energy": "O 69%, Sb 18%"}, {"frequency_cm-1": 279, "symmetry": "Eg", "relative_intensity": null, "raman_active": true, "kinetic_energy": "O 50%, Sb 50%"}, {"frequency_cm-1": 290, "symmetry": "A2u (∥ c)", "relative_intensity": 0, "raman_active": false, "kinetic_energy": "Co 81%, Sb 18%"}, {"frequency_cm-1": 310, "symmetry": "B1g", "relative_intensity": null, "raman_active": true, "kinetic_energy": "O 100%"}, {"frequency_cm-1": 312, "symmetry": "Eu (⊥ c)", "relative_intensity": 26, "raman_active": false, "kinetic_energy": "O 46%, Sb 43%"}, {"frequency_cm-1": 313, "symmetry": "A1g", "relative_intensity": null, "raman_active": true, "kinetic_energy": "Sb 97%"}, {"frequency_cm-1": 381, "symmetry": "B2u", "relative_intensity": null, "raman_active": false, "kinetic_energy": "O 100%"}, {"frequency_cm-1": 396, "symmetry": "A2g", "relative_intensity": null, "raman_active": false, "kinetic_energy": "O 100%"}, {"frequency_cm-1": 450, "symmetry": "Eg", "relative_intensity": null, "raman_active": true, "kinetic_energy": "O 96%", "motion": "stretches Co–O and Sb–O"}, {"frequency_cm-1": 467, "symmetry": "A2u (∥ c)", "relative_intensity": 97, "raman_active": false, "kinetic_energy": "O 77%, Sb 19%", "motion": "stretches Sb–O and Co–O"}, {"frequency_cm-1": 491, "symmetry": "Eu (⊥ c)", "relative_intensity": 5, "raman_active": false, "kinetic_energy": "O 93%", "motion": "stretches Co–O"}, {"frequency_cm-1": 508, "symmetry": "B1u", "relative_intensity": null, "raman_active": false, "kinetic_energy": "O 92%", "motion": "stretches Co–O"}, {"frequency_cm-1": 516, "symmetry": "A1g", "relative_intensity": null, "raman_active": true, "kinetic_energy": "O 99%", "motion": "stretches Co–O"}, {"frequency_cm-1": 547, "symmetry": "Eg", "relative_intensity": null, "raman_active": true, "kinetic_energy": "O 98%", "motion": "stretches Sb–O"}, {"frequency_cm-1": 561, "symmetry": "Eu (⊥ c)", "relative_intensity": 31, "raman_active": false, "kinetic_energy": "O 92%", "motion": "stretches Co–O and Sb–O"}, {"frequency_cm-1": 592, "symmetry": "B2g", "relative_intensity": null, "raman_active": true, "kinetic_energy": "O 88%", "motion": "stretches Co–O"}, {"frequency_cm-1": 603, "symmetry": "A2u (∥ c)", "relative_intensity": 11, "raman_active": false, "kinetic_energy": "O 99%", "motion": "stretches Sb–O"}, {"frequency_cm-1": 642, "symmetry": "Eg", "relative_intensity": null, "raman_active": true, "kinetic_energy": "O 94%", "motion": "stretches Sb–O"}, {"frequency_cm-1": 648, "symmetry": "A1g", "relative_intensity": null, "raman_active": true, "kinetic_energy": "O 100%", "motion": "stretches Sb–O"}, {"frequency_cm-1": 653, "symmetry": "B1u", "relative_intensity": null, "raman_active": false, "kinetic_energy": "O 95%", "motion": "stretches Sb–O"}, {"frequency_cm-1": 654, "symmetry": "Eu (⊥ c)", "relative_intensity": 100, "raman_active": false, "kinetic_energy": "O 95%", "motion": "stretches Sb–O"}, {"frequency_cm-1": 674, "symmetry": "B1u", "relative_intensity": null, "raman_active": false, "kinetic_energy": "O 92%", "motion": "stretches Sb–O"}, {"frequency_cm-1": 700, "symmetry": "B2g", "relative_intensity": null, "raman_active": true, "kinetic_energy": "O 96%", "motion": "stretches Sb–O and Co–O"}, {"frequency_cm-1": 710, "symmetry": "A1g", "relative_intensity": null, "raman_active": true, "kinetic_energy": "O 98%", "motion": "stretches Sb–O and Co–O"}, {"frequency_cm-1": 776, "symmetry": "A2u (∥ c)", "relative_intensity": 3, "raman_active": false, "kinetic_energy": "O 99%", "motion": "stretches Sb–O"}, {"frequency_cm-1": 793, "symmetry": "B2g", "relative_intensity": null, "raman_active": true, "kinetic_energy": "O 97%", "motion": "stretches Sb–O"}]}, "ground_state": {"method": "r²SCAN+U", "program": "dft", "energy_above_hull_meV_per_atom": 0, "magnetic_order": "antiferromagnetic"}, "notes_on_the_results": {"notes": ["The second strongest line, at 467 cm⁻¹, is 97% as strong as the strongest, so a small error could make them change places.", "The Born charges, as means over directions and each element's atoms, are 2.20 for Co, 4.96 for Sb and −2.02 for O."]}, "run_times": {"this_property": ["r²SCAN+U finite-difference Γ-point phonons with their ground state (36 atoms, 72 k-points, spin-polarised): 93 min on 16 vCPUs (AMD EPYC).", "r²SCAN+U single point with Berry-phase polarisation, 31 runs (36 atoms, 128 k-points, spin-polarised): 4.2 to 9.3 min each on 16 vCPUs, summing to 3.6 h.", "HSE06 single point (36 atoms, 24 k-points, spin-polarised): 14 min on 16 vCPUs (AMD EPYC).", "HSE06 DFPT permittivity and Born charges with their ground state (36 atoms, 24 k-points, spin-polarised): 65 min on 32 vCPUs (AMD EPYC).", "Together these used 121 vCPU-hours."]}}